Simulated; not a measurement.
{"formula": "Ca5Mg6", "space_group": "C2/m", "property": "optical response and colour of a metal", "method": {"name": "r²SCAN", "program": "dft", "known_error": "In our tests on 21 metals, its reflectance near 633 nm missed the measured one by 4 percentage points in the median, but by 19 to 28 in copper, TiN and AuAl₂, and in an earlier test by 38 in VN."}, "notes": ["The spectrum is that of independent particles, without local fields or spin–orbit coupling. The free electrons' damping isn't calculated, but taken as 0.1 eV. The transitions between bands are smeared by 0.1 eV, and their lifetimes, which would smooth peaks and dips, are left out.", "A reflectance is a flat surface's at normal incidence, and the colour is that of its mirror reflection in daylight. They and ε are means over polarisations. The film is free-standing and has that mean ε, and the sunlight is AM1.5G. The sphere is far smaller than the wavelength, and a value for a range is a mean over photon energy.", "The lowest plasmon is taken as the first energy at which ε₁ rises through zero with an ε₂ under 2, or under 5 if that zero is sharp. The strongest peak of energy loss can lie far higher. Over 8 eV ε₁ often grazes zero, so the plasmon can be many eV wide, and another zero could have counted. Its energy hasn't been tested against measurement."], "values": {"unscreened_plasma_energy_of_free_electrons_eV": 3.89, "least_unscreened_plasma_energy_over_polarisations_eV": 3.67, "polarisation_of_plasmon_and_onset": "none, as they are those of the mean ε", "lowest_plasmon_eV": 9.68, "interband_onset_eV": null, "reflectance_percent": {"450 nm": 67, "550 nm": 74, "633 nm": 76, "650 nm": 77}, "permittivity_at_633_nm": {"ε1": -13, "ε2": 8.0}, "interband_ε2": {"0.5 eV": 92, "0.75 eV": 52, "1 eV": 30, "1.25 eV": 20, "1.5 eV": 14, "2 eV": 7.5, "3 eV": 3.7, "5 eV": 2.5}, "plasmonic_quality_−ε1/ε2_at_633_nm": 1.6, "colour_CIELAB": {"L*": 89, "a*": 0, "b*": 5, "C*": 5}, "sunlight_absorbed_by_an_opaque_piece_percent": 23, "daylight_through_a_10_nm_film_percent": 44, "width_of_hyperbolic_range_eV": 0.0, "absorption_of_a_small_sphere_in_water_um2_per_um3": {"400 to 700 nm": 33, "700 to 1350 nm": 3.7}, "mean_interband_ε2_from_800_to_2500_nm": 36}, "structure": {"cell": {"a": 18.504, "b": 5.535, "c": 6.583, "beta": 90.78}, "sites": [["Ca", "2a", 0, 0, 0], ["Ca", "4i", 0.2615, 0, 0.3246], ["Ca", "4i", 0.3706, 0, 0.8267], ["Mg", "4i", 0.084, 0, 0.4801], ["Mg", "4i", 0.1759, 0, 0.8706], ["Mg", "4i", 0.4477, 0, 0.3087]], "relaxed_in": "r²SCAN", "starting_structure": "a calculated one from the Alexandria database"}, "ground_state": {"method": "r²SCAN", "program": "dft", "energy_above_hull_meV_per_atom": 66, "magnetic_order": "none"}, "notes_on_the_results": {"notes": ["The free electrons' plasma energy is 3.89 eV (4.1 at 25° from c, 3.9 at 25° from a and 3.7 along b). With the transitions between bands, the lowest plasmon lies at 9.68 eV, where the mean ε₁ rises through zero and ε₂, with the free electrons' part, is 0.13.", "The mean ε₂ of the transitions between bands is already over 1 at 0.3 eV, the lowest energy that is looked at, so no onset is given. A clear window, in which it stays under 1 just above the plasmon, is looked for only where the plasmon lies under 5 eV.", "At 633 nm, depending on the polarisation, the reflectance runs from 70 to 80%, a contrast of 10 points.", "The absorption of a small sphere of it in water has no strong, clear peak between 0.5 and 5 eV, but rises to 144 μm² per μm³ by 5 eV. The sphere's plasmon needs ε₁ near −3.5 and a small ε₂."]}, "run_times": {"this_property": ["r²SCAN single point with independent-particle optics (11 atoms, 192 k-points, 173 bands, k·p interpolation between the k-points): 55 s on 16 vCPUs (AMD EPYC)."]}}